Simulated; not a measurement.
{"formula": "MnInAlSe4", "space_group": "I-4", "property": "band gap", "method": {"name": "HSE06, without phonons or spin–orbit coupling", "program": "dft", "known_error": "In our tests on eight chalcogenides of divalent manganese, HSE06 missed the measured gap by 0.3 eV on average, and was about 1 eV too narrow in the one oxide."}, "notes": ["Whether the gap is direct is judged in the zone of the magnetic cell, which is twice as large as the crystal's primitive cell and folds its bands.", "Excitations within a partly filled d shell can absorb light far below this gap.", "HSE06 with spin–orbit coupling isn't set up here for magnets.", "Spin–orbit coupling, which is left out, may change this gap.", "The remaining notes are on the crystal's structure and ground state.", "r²SCAN+rVV10 can choose the wrong magnetic order, or give one to a crystal that really has none."], "values": {"band_gap_eV": 2.58, "gap_type": "direct", "least_direct_gap_eV": 2.58, "band_gap_with_spin_orbit_eV": null}, "structure": {"cell": {"a": 5.818, "c": 10.932}, "sites": [["Mn", "2a", 0, 0, 0], ["In", "2b", 0, 0, 0.5], ["Al", "2c", 0, 0.5, 0.25], ["Se", "8g", 0.2473, 0.2433, 0.1401]], "relaxed_in": "r²SCAN+rVV10", "starting_structure": "a calculated one, made by putting other elements into a structure from the Materials Project or the Crystallography Open Database and relaxing it with the learned potential PET-OMat"}, "ground_state": {"method": "r²SCAN+rVV10", "program": "dft", "energy_above_hull_meV_per_atom": 0, "band_gap_eV": 1.93, "magnetic_order": "antiferromagnetic"}, "run_times": {"this_property": ["HSE06 single point with band energies (14 atoms, 24 k-points, bands at 4 k-points, spin-polarised): 86 s on 16 vCPUs (AMD EPYC)."]}}